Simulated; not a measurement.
{"formula": "Na2Cd2TeO6", "space_group": "C2/m", "property": "electric field gradients and quadrupole couplings", "method": {"name": "r²SCAN", "program": "dft", "known_error": "In our tests on 74 crystals, 83 quadrupole couplings of various elements lay typically 10% from the measured ones, and within 25% four times in five, though small ones can be far off."}, "notes": ["The gradients are for atoms at rest. Vzz is the tensor's principal value of largest size. A coupling is the size of eQVzz/h, for the isotope's tabulated quadrupole moment Q (Stone, IAEA, INDC(NDS)-0833, 2021). A site's number counts its element's sites in the structure's order.", "Spin–orbit coupling is left out, which can move the gradients at and beside Te. In our tests it moved some heavy elements' by next to nothing, and Bi's in Bi₂Se₃ by over half.", "The remaining notes are on the crystal's structure and ground state.", "The gap of an oxide of Zn, Cd, In or tetravalent Sn in r²SCAN is often half the real one."], "values": {"sites": {"Na": {"Vzz_1e21_V_per_m2": -0.89, "asymmetry": 0.46, "Vzz_axis": "at 63° to its shortest bond (to O)", "isotope": "23Na", "quadrupole_coupling_size_MHz": 2.24, "highest_NQR_line_MHz": 1.16}, "Cd": {"Vzz_1e21_V_per_m2": 8.91, "asymmetry": 0.17}, "Te": {"Vzz_1e21_V_per_m2": 2.3, "asymmetry": 0.1}, "O1": {"Vzz_1e21_V_per_m2": 9.49, "asymmetry": 0.01, "isotope": "17O", "quadrupole_coupling_size_MHz": 5.87, "highest_NQR_line_MHz": 1.76}, "O2": {"Vzz_1e21_V_per_m2": 10.3, "asymmetry": 0.19, "isotope": "17O", "quadrupole_coupling_size_MHz": 6.41, "highest_NQR_line_MHz": 1.91}}}, "structure": {"cell": {"a": 5.781, "b": 9.561, "c": 5.789, "beta": 110}, "sites": [["Na", "4g", 0, 0.1734, 0], ["Cd", "4h", 0, 0.3386, 0.5], ["Te", "2c", 0, 0, 0.5], ["O", "4i", 0.2076, 0, 0.2974], ["O", "8j", 0.2063, 0.1467, 0.7052]], "relaxed_in": "r²SCAN", "starting_structure": "a calculated one, made by putting other elements into a structure from the Materials Project or the Crystallography Open Database and relaxing it with the learned potential PET-OMat"}, "ground_state": {"method": "r²SCAN", "program": "dft", "energy_above_hull_meV_per_atom": 26, "magnetic_order": "none"}, "run_times": {"this_property": ["r²SCAN single point with electric field gradients (11 atoms, 256 k-points): 12 s on 4 vCPUs (AMD EPYC)."]}}